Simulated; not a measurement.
{"formula": "C8H16Ba2O14", "space_group": "P-1", "property": "electric field gradients and quadrupole couplings", "method": {"name": "r²SCAN+rVV10", "program": "dft", "known_error": "In our tests on 74 crystals, 83 quadrupole couplings of various elements lay typically 10% from the measured ones, and within 25% four times in five, though small ones can be far off."}, "notes": ["The gradients are for atoms at rest. Vzz is the tensor's principal value of largest size. A coupling is the size of eQVzz/h, for the isotope's tabulated quadrupole moment Q (Stone, IAEA, INDC(NDS)-0833, 2021). A site's number counts its element's sites in the structure's order.", "Our tests had no ²H. Where water or a CH₃, NH₃ or NH₄ group turns, a measured coupling is an average, and can be far smaller.", "The remaining notes are on the crystal's structure and ground state.", "The gap in r²SCAN+rVV10 is typically 20 to 30% too narrow, by our tests."], "caution": "Some of these results are doubtful; see the notes after them.", "structure": {"cell": {"a": 6.256, "b": 7.873, "c": 8.888, "alpha": 104.29, "beta": 103.46, "gamma": 106.18}, "sites": [["Ba", "2i", 0.1492, 0.2654, 0.4223], ["H", "2i", 0.1867, 0.7239, 0.9758], ["H", "2i", 0.1842, 0.145, 0.8334], ["H", "2i", 0.2215, 0.3791, 0.0557], ["H", "2i", 0.2353, 0.0638, 0.9746], ["H", "2i", 0.2734, 0.8965, 0.4221], ["H", "2i", 0.3704, 0.0398, 0.6004], ["H", "2i", 0.3884, 0.0173, 0.2026], ["H", "2i", 0.4497, 0.7764, 0.7615], ["C", "2i", 0.1107, 0.5715, 0.9376], ["C", "2i", 0.1605, 0.4967, 0.081], ["C", "2i", 0.1678, 0.4879, 0.7864], ["C", "2i", 0.3185, 0.6394, 0.2459], ["O", "2i", 0.1648, 0.027, 0.856], ["O", "2i", 0.1736, 0.5782, 0.6853], ["O", "2i", 0.1979, 0.334, 0.7606], ["O", "2i", 0.2232, 0.9589, 0.51], ["O", "2i", 0.3718, 0.8117, 0.2611], ["O", "2i", 0.3857, 0.1403, 0.2016], ["O", "2i", 0.3797, 0.5809, 0.3624]], "relaxed_in": "r²SCAN+rVV10", "starting_structure": "a measured one from the Crystallography Open Database"}, "values": {"sites": {"Ba": {"Vzz_1e21_V_per_m2": -3.66, "asymmetry": 0.56, "isotope": "137Ba", "quadrupole_coupling_size_MHz": 20.9, "highest_NQR_line_MHz": 11.0}, "H1": {"Vzz_1e21_V_per_m2": 2.75, "asymmetry": 0.01, "isotope": "2H", "quadrupole_coupling_size_MHz": 0.19, "highest_NQR_line_MHz": 0.143}, "H2": {"Vzz_1e21_V_per_m2": 3.45, "asymmetry": 0.15, "isotope": "2H", "quadrupole_coupling_size_MHz": 0.239, "highest_NQR_line_MHz": 0.188}, "H3": {"Vzz_1e21_V_per_m2": 2.76, "asymmetry": 0.01, "isotope": "2H", "quadrupole_coupling_size_MHz": 0.19, "highest_NQR_line_MHz": 0.143}, "H4": {"Vzz_1e21_V_per_m2": 3.67, "asymmetry": 0.14, "isotope": "2H", "quadrupole_coupling_size_MHz": 0.253, "highest_NQR_line_MHz": 0.199}, "H5": {"Vzz_1e21_V_per_m2": 3.47, "asymmetry": 0.1, "isotope": "2H", "quadrupole_coupling_size_MHz": 0.24, "highest_NQR_line_MHz": 0.186}, "H6": {"Vzz_1e21_V_per_m2": 3.12, "asymmetry": 0.11, "isotope": "2H", "quadrupole_coupling_size_MHz": 0.216, "highest_NQR_line_MHz": 0.168}, "H7": {"Vzz_1e21_V_per_m2": 3.64, "asymmetry": 0.1, "isotope": "2H", "quadrupole_coupling_size_MHz": 0.252, "highest_NQR_line_MHz": 0.195}, "H8": {"Vzz_1e21_V_per_m2": 3.53, "asymmetry": 0.11, "isotope": "2H", "quadrupole_coupling_size_MHz": 0.244, "highest_NQR_line_MHz": 0.19}, "C1": {"Vzz_1e21_V_per_m2": -1.13, "asymmetry": 0.86}, "C2": {"Vzz_1e21_V_per_m2": -1.06, "asymmetry": 0.87}, "C3": {"Vzz_1e21_V_per_m2": 3.99, "asymmetry": 0.35}, "C4": {"Vzz_1e21_V_per_m2": 4.07, "asymmetry": 0.39}, "O1": {"Vzz_1e21_V_per_m2": -13.9, "asymmetry": 0.78, "Vzz_axis": "at 90° to the line to its nearest atom, an H", "isotope": "17O", "quadrupole_coupling_size_MHz": 8.6, "highest_NQR_line_MHz": 2.36}, "O2": {"Vzz_1e21_V_per_m2": -12.7, "asymmetry": 0.61, "Vzz_axis": "at 90° to its shortest bond (to C)", "isotope": "17O", "quadrupole_coupling_size_MHz": 7.88, "highest_NQR_line_MHz": 2.22}, "O3": {"Vzz_1e21_V_per_m2": -13.1, "asymmetry": 0.41, "Vzz_axis": "at 90° to its shortest bond (to C)", "isotope": "17O", "quadrupole_coupling_size_MHz": 8.12, "highest_NQR_line_MHz": 2.36}, "O4": {"Vzz_1e21_V_per_m2": -11.9, "asymmetry": 0.93, "Vzz_axis": "at 90° to the line to its nearest atom, an H", "isotope": "17O", "quadrupole_coupling_size_MHz": 7.38, "highest_NQR_line_MHz": 1.97}, "O5": {"Vzz_1e21_V_per_m2": -12.6, "asymmetry": 0.62, "Vzz_axis": "at 88° to its shortest bond (to C)", "isotope": "17O", "quadrupole_coupling_size_MHz": 7.81, "highest_NQR_line_MHz": 2.2}, "O6": {"Vzz_1e21_V_per_m2": -12.6, "asymmetry": 0.9, "Vzz_axis": "at 89° to the line to its nearest atom, an H", "isotope": "17O", "quadrupole_coupling_size_MHz": 7.81, "highest_NQR_line_MHz": 2.1}, "O7": {"Vzz_1e21_V_per_m2": -12.9, "asymmetry": 0.53, "Vzz_axis": "at 90° to its shortest bond (to C)", "isotope": "17O", "quadrupole_coupling_size_MHz": 7.98, "highest_NQR_line_MHz": 2.28}}}, "ground_state": {"method": "r²SCAN+rVV10", "program": "dft", "energy_above_hull_meV_per_atom": 88, "magnetic_order": "none"}, "notes_on_the_results": {"notes": ["By Löwdin's projections, O1's p orbital along the axis of Vzz holds 1.95 electrons, and the two across it 1.57 each on average; O3's p orbital along the axis of Vzz holds 1.81 electrons, and the two across it 1.51 each on average; O7's p orbital along the axis of Vzz holds 1.82 electrons, and the two across it 1.50 each on average. These counts move charge from anions to cations, so they compare only between sites with like neighbours, and to about 0.03 electron. In our tests such counts followed large changes of a gradient, but not always those of about 10%.", "Where the asymmetry is near 1, Vzz's sign and axis say little."]}, "run_times": {"this_property": ["r²SCAN+rVV10 single point with electric field gradients (40 atoms, 120 k-points): 20 s on 16 vCPUs (AMD EPYC).", "r²SCAN+rVV10 single point (40 atoms, 120 k-points): 34 s on 16 vCPUs (AMD EPYC).", "Together these used 14 vCPU-minutes."]}}